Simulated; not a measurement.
{"formula": "ZnSnP2", "space_group": "I-42d", "property": "point defect", "of": {"defect": "Li on Zn's site"}, "method": {"name": "r²SCAN supercell at one k-point, searched from several starting structures in PBEsol, corrected for its size, and set against HSE06's band edges", "program": "VASP 6.6.1, with our DFT code for the band edges and the permittivity, and pydefect 0.10.1 for the correction", "known_error": "Twenty-four acceptors' levels were 0.26 eV from measured ones on average, and mostly too deep; formation energies were 0.5 eV off for Schottky and Frenkel pairs, nearly all in halides, and a like calculation of neutral oxygen vacancies was 0.8 eV off."}, "notes": ["Charges from +1 to −1 were calculated, in a supercell of 48 atoms whose images lie 10.6 Å apart. There, at one mean-value k-point, away from Γ, VASP relaxed six defect structures with PBEsol, and then, with r²SCAN, the best at each charge that the defect held. A relaxation stops, often at its first step in the second functional, once it is predicted to gain under 4 meV more in the first or 8 meV in the second, and that gain is counted. One that runs out of steps may have up to 50 meV left. The size correction (after Kumagai and Oba) uses a static permittivity of 12.7 to 13.0 by axis.", "Only the nearest neighbours are listed, so longer bonds may be left out.", "The remaining notes are on the crystal's structure and ground state.", "The gap in r²SCAN is typically 20 to 30% too narrow, by our tests."], "structure": {"cell": {"a": 5.65, "c": 11.325}, "sites": [["Zn", "4a", 0, 0, 0], ["Sn", "4b", 0, 0, 0.5], ["P", "8d", 0.2283, 0.25, 0.125]], "relaxed_in": "r²SCAN", "starting_structure": "a calculated one from the Materials Project"}, "values": {"host_band_gap_eV": 1.67, "stable_charges": [0, -1], "transition_levels": [{"charges": "0/-1", "above_valence_band_eV": 0.04, "below_conduction_band_eV": 1.63, "kind": "shallow acceptor"}], "formation_energy_with_fermi_level_at_valence_band_top_eV": {"0": 1.23, "-1": 1.27}, "formation_energy_with_fermi_level_in_mid_gap_eV": 0.44, "growth_for_these_energies": {"favours_the_defect": "most", "chemical_potentials_from_elements_at_0_K_eV": {"Li": -1.11, "Zn": -0.79}, "in_equilibrium_with": ["elemental Sn", "solid LiP₂ (structure by analogy)"]}}, "ground_state": {"method": "r²SCAN", "program": "our DFT code", "energy_above_hull_meV_per_atom": 0, "magnetic_order": "none"}, "notes_on_the_results": {"notes": ["Aligned by the mean electrostatic potential, HSE06's valence-band top lies 0.28 eV below r²SCAN's, and its conduction-band bottom 0.14 eV above r²SCAN's, whose gap is 1.25 eV with the supercell's settings. These values leave out spin–orbit coupling, which narrows the ground state's gap by 0.02 eV. Unless it is said below, a deep level stays put while those edges move, so its depth changes by that edge's shift.", "The level (0/−1) is shallow: no deeper state of its hole was found by a search that began in PBEsol, and a hydrogen-like model with a calculated band mass of 0.49 free-electron masses binds it by roughly 0.041 eV.", "At a charge of −1, it has 4 P at 2.41 Å, where Zn had 4 P at 2.38 Å.", "With the Fermi level less than 0.40 eV below the conduction-band bottom its energy is below zero, so it would form until it had pushed the Fermi level back."]}, "run_times": {"this_property": ["Our DFT code, r²SCAN single point (8 atoms, 75 k-points): 4 s on 4 vCPUs (AMD EPYC 9R45).", "Our DFT code, HSE06 single point with band energies (8 atoms, 75 k-points, bands at 2 k-points): 29 s on 16 vCPUs (AMD EPYC).", "Our DFT code, r²SCAN single point with band energies (8 atoms, 5×5×5 k-mesh, bands at 4 k-points): 10 s on 4 vCPUs (AMD EPYC).", "Our DFT code, r²SCAN DFPT Γ-point phonons, permittivity and Born charges with their ground state (8 atoms, 147 k-points, 8×8×8 k-mesh for the density and further k-points of its own for the field's response): 30 s on 16 vCPUs (AMD EPYC).", "pydefect, finite-size charge corrections, 5 runs: 2 s each on 4 vCPUs (AMD EPYC), summing to 10 s.", "Its runs, timed or not, include those on the perfect crystal, and any on an element, but not those behind its hull of competing phases."]}}